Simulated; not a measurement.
{"formula": "SrSnO3", "space_group": "Imma", "property": "Seebeck coefficient against doping and temperature", "of": {"carriers": "electrons"}, "method": {"name": "Boltzmann equation at a constant relaxation time, on r²SCAN's bands with spin–orbit coupling", "program": "The DFT code and BoltzTraP2 26.3.1", "known_error": "In our only tests with gaps over 1 eV in r²SCAN, on three oxides and TiCoSb, whose gaps reach 2.2 eV, it fell short of all 14 measured coefficients, typically by a third."}, "notes": ["BoltzTraP2 interpolated the bands from 264 k-points that symmetry leaves distinct, and misses further points near the edges by about 1 meV.", "Each mass is that of one parabolic band with as many electrons and the same conductivity or Seebeck coefficient.", "The values without an axis are for grains of all orientations side by side.", "While one sign of carrier conducts, the coefficient depends on how the relaxation time changes with energy, and not on its length. The second set of values has scattering in proportion to the density of states, which in doped crystals missed measurements by more, nearly always falling short, and sometimes had the wrong sign.", "The highest power factor is sought among the dopings of 10¹⁷ to 10²¹ per cm³ that give the coefficient the carriers' own sign, and leave the Fermi level within 0.5 eV of the gap.", "Doping only moves the Fermi level in the static crystal's bands, which is crude at 10²¹ per cm³. Phonon drag and polarons are left out, and whether the crystal can be so doped or so heated isn't calculated.", "The remaining notes are on the crystal's structure and ground state.", "The gap in r²SCAN is typically 20 to 30% too narrow, by our tests."], "caution": "Some of these results are doubtful; see the notes after them.", "structure": {"cell": {"a": 5.717, "b": 8.05, "c": 5.763}, "sites": [["Sr", "4e", 0, 0.25, 0.4927], ["Sn", "4a", 0, 0, 0], ["O", "4e", 0, 0.25, 0.9267], ["O", "8g", 0.25, 0.0402, 0.25]], "relaxed_in": "r²SCAN", "starting_structure": "a calculated one from the Materials Project"}, "values": {"net_doping_per_cm3": [1e+18, 1e+19, 1e+20, 1e+21], "seebeck_coefficient_microvolt_per_K": {"300 K": [-353, -168, -47, null], "600 K": [-443, -250, -91, null], "900 K": [-497, -301, -127, null]}, "seebeck_coefficient_with_scattering_by_density_of_states_microvolt_per_K": {"300 K": [-305, -129, -29, null], "600 K": [-395, -205, -60, null], "900 K": [-447, -253, -89, null]}, "seebeck_coefficient_by_axis_microvolt_per_K": {"a": {"300 K": [-353, -168, -47, null], "600 K": [-443, -250, -90, null], "900 K": [-496, -301, -126, null]}, "b": {"300 K": [-353, -168, -47, null], "600 K": [-443, -250, -91, null], "900 K": [-496, -301, -127, null]}, "c": {"300 K": [-354, -169, -48, null], "600 K": [-444, -250, -91, null], "900 K": [-497, -302, -128, null]}}, "conductivity_over_relaxation_time_1e18_per_ohm_m_s": {"300 K": [0.083, 0.82, 7.8, null], "600 K": [0.081, 0.81, 7.7, null], "900 K": [0.079, 0.79, 7.6, null]}, "conductivity_over_relaxation_time_by_axis_1e18_per_ohm_m_s": {"a": {"300 K": [0.093, 0.92, 8.6, null], "600 K": [0.09, 0.9, 8.6, null], "900 K": [0.088, 0.88, 8.4, null]}, "b": {"300 K": [0.08, 0.79, 7.5, null], "600 K": [0.078, 0.78, 7.4, null], "900 K": [0.076, 0.76, 7.3, null]}, "c": {"300 K": [0.076, 0.76, 7.2, null], "600 K": [0.075, 0.74, 7.2, null], "900 K": [0.073, 0.73, 7.1, null]}}, "fermi_level_above_the_conduction_band_bottom_eV": {"300 K": [-0.04, 0.04, 0.22, null], "600 K": [-0.13, 0.0, 0.21, null], "900 K": [-0.25, -0.06, 0.2, null]}, "conductivity_mass_in_electron_masses": {"300 K": [0.34, 0.34, 0.36, null], "600 K": [0.35, 0.35, 0.37, null], "900 K": [0.36, 0.36, 0.37, null]}, "seebeck_mass_in_electron_masses": {"300 K": [0.34, 0.34, 0.34, null], "600 K": [0.34, 0.34, 0.35, null], "900 K": [0.34, 0.34, 0.35, null]}, "highest_power_factor_over_relaxation_time_1e10_W_per_m_K2_s": {"300 K": 2.4, "600 K": 6.7, "900 K": 12}, "doping_at_that_power_factor_per_cm3": {"300 K": 2e+19, "600 K": 5e+19, "900 K": 9e+19}, "seebeck_coefficient_at_that_power_factor_microvolt_per_K": {"300 K": -131, "600 K": -131, "900 K": -132}, "gap_of_these_bands_eV": 2.56}, "ground_state": {"method": "r²SCAN", "program": "dft", "energy_above_hull_meV_per_atom": 0, "magnetic_order": "none"}, "notes_on_the_results": {"notes": ["The bands have a gap of 2.56 eV, against a gap of 2.56 eV without spin–orbit coupling.", "Within 0.3 eV of their bottom, the conduction bands have minima at Γ (one valley).", "A null Seebeck coefficient at one doping is where the Fermi level would lie over 0.5 eV beyond the gap, which wasn't calculated."]}, "run_times": {"this_property": ["r²SCAN+SOC single point with band energies, 3 runs (10 atoms, 4×4×4 k-mesh): from 18 s (bands at 58 k-points) to 59 s (bands at 202 k-points) on 16 vCPUs, summing to 1.8 min.", "BoltzTraP2, band interpolation and Boltzmann transport (10 atoms, 11 bands, 264 irreducible k-points): 10 s on 4 vCPUs (AMD EPYC).", "BoltzTraP2, band interpolation and search for valleys (10 atoms, 11 bands, 264 irreducible k-points): 4 s on 4 vCPUs (AMD EPYC).", "Together these used 29 vCPU-minutes."]}}